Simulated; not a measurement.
{"material": "amorphous SiO₂/largely crystalline HfO₂ with an oxide layer of 50% Ca and 50% Mg, at 10.9×10¹⁴ cations/cm²", "family": "thinner and thicker dipole layers between amorphous silica and largely crystalline hafnia", "design": {"dopant": "Ca", "codopant": "Mg", "share": 50, "cations": 12}, "added_cations_1e14_per_cm2": {"Ca": 5.44, "Mg": 5.44}, "method": "Learned potentials made this structure. NEP89 quenched the two films, and PET-MAD relaxed them, and then, with every mass set to 25 u, melted the middle of the stack at 5000 K, held it at 3200 K for 4.5 ps, cooled it to 1400 K in 9 ps and then to 100 K, and relaxed it. r²SCAN at 500 eV (PAW, Γ point, dipole correction) then relaxed it for up to 12 steps, towards 0.12 eV/Å. Atoms tagged 0 stayed where the potentials put them, and those tagged 2 moved as one body. The undoped stacks' and crystalline oxides' values were calculated beforehand in the DFT code, with the same PAW files. A threshold shift is the vacuum step of a blank, which is the same stack with a layer of HfO₂, less this stack's. The blank's layer has as many cations as this one. What HSE06 adds to the blank is taken from a blank with eight. No cell was tested for whether bonds still join the silica to the hafnia.", "check_against_measurements": "At this dose the method failed its check. With La, Al and Y, mean shifts from the blank were 0.37 V off, where predicting no shift gives 0.29, though the three came out in the measured order. From the stack with no layer, which wasn't the check's zero, they were 0.20 V off. The measured values were interpolated or scaled from other doses, and the other elements and quantities are unchecked at this one. No measured shift was compared for Ca. Measured with Mg alone, in other stacks: −0.2 V (Ritzenthaler et al., ICICDT 2015) and −0.5 V (Sato et al., VLSI Symposium 2008), both at unknown doses.", "limits": "There is no silicon channel, gate metal or fixed charge, and the layer was put at the interface by hand. The potentials have no explicit long-range electrostatics. PET-MAD's energies favour large dipoles more than r²SCAN's do, so it probably exaggerates differences between layers. The slab's free faces can set its gap. The melt's height is fixed by an assumed volume for each oxide, which the added thickness mostly repeats.", "note": "This is one small glass. Its step scatters from glass to glass by 0.6 to 1.2 V, depending on the layer, so only the mean of many is a prediction. A state's shares are as the DFT code divides it among the atoms, and another division would give other shares.", "zero_of_the_shifts": "The blank only adds HfO₂ to HfO₂, which should shift nothing, yet its vacuum step lies 0.41 ± 0.05 V from that of the stack with no layer, for an unknown cause. So the zero of these shifts is unsure by about that much, and those from the blank were mostly more negative than the measured ones.", "threshold_shift_of_all_cells_V": {"mean": -1.0, "standard_error": 0.08, "cells": 127, "mean_from_the_stack_with_no_layer": -0.579}, "r2SCAN": {"vacuum_step_hafnia_less_silica_eV": -1.486, "slab_gap_eV": 3.645, "highest_filled_state_shares": {"O": 0.92, "Si": 0.01, "Hf": 0.0, "Mg": 0.01, "Ca": 0.06}, "lowest_empty_state_shares": {"O": 0.4, "Si": 0.0, "Hf": 0.6, "Mg": 0.0, "Ca": 0.0}, "threshold_shift_V": 0.016, "largest_force_left_eV_per_angstrom": 1.163, "dopants": {"Ca": {"effective_coordination_number": 4.91, "oxygen_bond_angstrom": 2.34, "share_of_its_oxygens_on_Si": 0.46, "share_of_its_oxygens_on_Hf": 0.71}, "Mg": {"effective_coordination_number": 4.1, "oxygen_bond_angstrom": 2.018, "share_of_its_oxygens_on_Si": 0.5, "share_of_its_oxygens_on_Hf": 0.58}}, "Si_O_Si_bridges": 39, "oxygens_on_one_Si": 18, "O_O_bonds": 0}, "structure_from_the_learned_potentials": {"cell_angstrom": [10.5, 10.5, 29.0], "elements": "O O O O O Si Si O Si Si Si O Si Si O O O Si O Si Si O O Si Si Si O O O O O Si O O O O O O O O Si O O O Si O O O O O O O O Si O O O Si Si O Si Si Si O Si O Si O O O O O Hf O O O Hf O Hf O O O O O O O Hf O O O Hf Hf O O O O Hf O O O O O O Hf Hf O Hf O Hf O O Hf O O Hf Hf O O Hf O Hf O Hf O Hf O Hf O O Hf O Hf O O Hf O O O O O O O Hf Hf Mg O Ca O Mg Mg Ca Ca O Mg O O O Ca Ca O Ca O Mg Mg O O O O", "tags": "101011000000111100101101001100010011001110100001010111001011010010110110211222221212112212212221212111111112222111222112211211122212121221211211111111111111111111111111", "positions_angstrom": [[9.017, 7.695, 10.969], [6.463, 9.793, 5.265], [7.993, 5.775, 12.517], [7.145, 3.904, 5.646], [9.532, 4.579, 14.108], [9.345, 0.742, 9.049], [5.062, 9.721, 6.103], [4.737, 3.018, 6.189], [2.286, 0.317, 6.183], [1.471, 7.931, 7.452], [6.609, 5.971, 8.538], [3.157, 4.156, 7.919], [3.897, 4.896, 13.874], [7.619, 6.859, 11.37], [1.283, 8.061, 9.011], [5.024, 4.023, 13.097], [5.326, 6.929, 8.164], [5.747, 4.28, 6.381], [4.314, 5.079, 15.45], [3.699, 2.698, 7.379], [10.048, 9.01, 11.325], [4.744, 2.174, 11.224], [3.79, 0.089, 5.547], [5.526, 2.611, 12.558], [8.681, 3.822, 6.214], [6.807, 9.943, 8.532], [9.809, 10.051, 10.075], [6.497, 7.835, 11.981], [4.597, 8.189, 5.993], [6.177, 4.528, 7.932], [0.676, 4.201, 8.558], [3.733, 1.758, 10.021], [8.748, 3.639, 7.834], [8.982, 10.395, 5.326], [2.244, 5.482, 10.26], [6.951, 6.079, 10.11], [1.889, 9.407, 6.894], [8.011, 6.479, 7.817], [9.821, 2.113, 9.738], [7.71, 0.709, 9.014], [2.197, 4.222, 9.26], [4.516, 2.015, 8.598], [3.152, 0.315, 10.152], [9.978, 0.842, 7.542], [9.97, 1.032, 5.926], [5.452, 10.163, 7.642], [8.366, 7.775, 5.503], [2.486, 2.86, 10.106], [2.732, 6.909, 7.199], [1.097, 8.531, 11.449], [0.962, 0.732, 5.318], [1.218, 6.819, 13.302], [2.574, 8.392, 15.213], [9.723, 7.45, 16.025], [9.45, 2.54, 5.567], [2.49, 1.681, 7.056], [5.178, 9.967, 12.234], [7.912, 9.303, 5.844], [5.378, 8.74, 11.176], [6.278, 9.209, 9.876], [9.066, 6.73, 6.558], [8.418, 5.739, 14.116], [4.341, 6.862, 6.854], [4.889, 5.607, 5.949], [4.299, 10.479, 13.51], [9.337, 5.275, 5.876], [9.735, 3.618, 9.139], [4.932, 1.537, 13.754], [0.046, 7.358, 6.888], [3.971, 8.034, 10.878], [9.359, 4.51, 10.422], [7.828, 9.237, 7.478], [9.572, 9.356, 22.195], [0.255, 6.147, 16.227], [2.485, 0.198, 17.56], [0.185, 0.606, 21.916], [6.904, 7.606, 23.286], [5.753, 2.356, 23.725], [4.313, 2.354, 22.206], [2.944, 9.348, 23.668], [9.247, 9.564, 19.991], [0.5, 5.857, 23.731], [9.055, 4.121, 17.793], [5.753, 5.86, 23.725], [5.474, 6.838, 17.157], [10.306, 1.204, 17.621], [6.905, 4.107, 23.291], [2.943, 5.851, 23.679], [4.435, 9.386, 20.048], [0.186, 4.105, 21.919], [9.57, 2.357, 22.198], [1.913, 7.562, 19.823], [2.907, 0.605, 21.72], [5.433, 4.104, 21.909], [2.944, 2.347, 23.684], [1.488, 9.669, 19.913], [9.571, 5.857, 22.194], [4.195, 6.137, 20.074], [0.501, 2.354, 23.735], [1.667, 1.869, 19.543], [7.052, 2.155, 19.494], [4.243, 2.098, 20.05], [1.35, 3.982, 17.99], [3.095, 0.365, 19.474], [0.075, 5.442, 18.185], [2.428, 4.251, 13.692], [8.71, 7.744, 19.277], [5.434, 7.603, 21.9], [4.316, 5.852, 22.205], [2.91, 7.592, 21.72], [8.192, 2.36, 23.663], [4.95, 7.524, 18.954], [9.864, 2.108, 12.988], [1.042, 2.46, 15.433], [1.653, 7.602, 23.305], [1.651, 4.101, 23.311], [8.161, 4.106, 21.706], [0.278, 7.6, 18.62], [1.218, 8.674, 13.854], [8.16, 0.61, 21.706], [6.901, 0.607, 23.289], [1.331, 5.666, 19.871], [10.47, 0.733, 19.476], [8.192, 9.357, 23.656], [1.737, 2.143, 17.2], [5.671, 0.623, 17.764], [5.976, 4.986, 16.523], [2.908, 4.094, 21.727], [0.502, 9.354, 23.732], [4.318, 9.353, 22.197], [6.284, 4.461, 18.537], [1.653, 0.602, 23.307], [4.025, 6.386, 13.272], [0.189, 7.607, 21.911], [5.361, 2.579, 18.422], [5.753, 9.356, 23.719], [8.193, 5.86, 23.658], [9.097, 5.805, 19.874], [8.163, 7.604, 21.704], [3.045, 7.907, 18.233], [6.817, 8.263, 19.236], [5.431, 0.606, 21.904], [8.092, 3.818, 19.509], [5.935, 0.998, 15.816], [0.901, 5.239, 14.476], [9.799, 9.518, 12.822], [8.283, 0.666, 13.088], [8.676, 7.398, 17.264], [2.119, 3.845, 19.884], [2.467, 9.105, 10.147], [6.758, 10.478, 19.863], [0.187, 6.358, 9.99], [4.962, 9.865, 14.872], [1.848, 8.916, 16.935], [8.94, 7.19, 14.601], [0.113, 8.773, 15.724], [2.691, 10.398, 13.347], [1.506, 2.117, 13.284], [4.552, 7.577, 15.153], [7.736, 0.853, 15.259], [9.304, 2.505, 15.786], [6.146, 2.924, 16.383], [2.802, 6.625, 11.818], [8.863, 3.59, 12.231], [9.563, 2.425, 20.128], [3.656, 2.688, 17.405], [7.111, 2.558, 12.44], [7.179, 5.366, 15.052]]}, "structure_after_r2SCAN": {"cell_angstrom": [10.5, 10.5, 29.0], "elements": "O O O O O Si Si O Si Si Si O Si Si O O O Si O Si Si O O Si Si Si O O O O O Si O O O O O O O O Si O O O Si O O O O O O O O Si O O O Si Si O Si Si Si O Si O Si O O O O O Hf O O O Hf O Hf O O O O O O O Hf O O O Hf Hf O O O O Hf O O O O O O Hf Hf O Hf O Hf O O Hf O O Hf Hf O O Hf O Hf O Hf O Hf O Hf O O Hf O Hf O O Hf O O O O O O O Hf Hf Mg O Ca O Mg Mg Ca Ca O Mg O O O Ca Ca O Ca O Mg Mg O O O O", "tags": "101011000000111100101101001100010011001110100001010111001011010010110110211222221212112212212221212111111112222111222112211211122212121221211211111111111111111111111111", "positions_angstrom": [[9.039, 7.706, 10.892], [6.463, 9.793, 5.265], [7.935, 5.782, 12.422], [7.145, 3.904, 5.646], [10.196, 4.686, 13.166], [9.259, 0.826, 9.008], [5.062, 9.721, 6.103], [4.737, 3.018, 6.189], [2.286, 0.317, 6.183], [1.471, 7.931, 7.452], [6.609, 5.971, 8.538], [3.157, 4.156, 7.919], [4.463, 4.909, 13.7], [7.637, 6.901, 11.315], [1.306, 7.973, 9.03], [5.588, 4.049, 12.907], [5.326, 6.929, 8.164], [5.747, 4.28, 6.381], [4.987, 5.089, 15.248], [3.699, 2.698, 7.379], [9.962, 9.093, 11.234], [4.676, 2.24, 11.186], [3.79, 0.089, 5.547], [5.68, 2.533, 12.394], [8.681, 3.822, 6.214], [6.807, 9.943, 8.532], [9.648, 10.119, 10.023], [6.592, 7.945, 11.961], [4.597, 8.189, 5.993], [6.177, 4.528, 7.932], [0.676, 4.201, 8.558], [3.708, 1.742, 9.99], [8.748, 3.639, 7.834], [8.982, 10.395, 5.326], [2.382, 5.396, 10.263], [6.897, 6.116, 10.107], [1.889, 9.407, 6.894], [8.011, 6.479, 7.817], [9.724, 2.184, 9.764], [7.636, 0.795, 8.904], [2.189, 4.194, 9.232], [4.516, 2.015, 8.598], [3.198, 0.276, 10.13], [9.978, 0.842, 7.542], [9.97, 1.032, 5.926], [5.452, 10.163, 7.642], [8.366, 7.775, 5.503], [2.41, 2.786, 10.052], [2.732, 6.909, 7.199], [1.059, 8.825, 11.353], [0.962, 0.732, 5.318], [1.517, 6.828, 12.833], [2.703, 8.314, 14.826], [10.048, 7.328, 15.684], [9.45, 2.54, 5.567], [2.49, 1.681, 7.056], [5.167, 10.011, 12.22], [7.912, 9.303, 5.844], [5.422, 8.787, 11.179], [6.314, 9.254, 9.888], [9.066, 6.73, 6.558], [8.936, 5.566, 13.699], [4.341, 6.862, 6.854], [4.889, 5.607, 5.949], [4.289, 10.576, 13.466], [9.337, 5.275, 5.876], [9.73, 3.703, 9.121], [4.974, 1.624, 13.67], [0.046, 7.358, 6.888], [4.043, 8.039, 10.852], [9.39, 4.578, 10.41], [7.828, 9.237, 7.478], [9.967, 9.413, 21.771], [0.665, 6.098, 15.812], [2.786, 0.212, 17.015], [0.579, 0.663, 21.491], [7.298, 7.662, 22.862], [6.147, 2.413, 23.301], [4.707, 2.411, 21.781], [3.339, 9.404, 23.243], [9.718, 9.596, 19.572], [0.894, 5.913, 23.307], [9.529, 4.142, 17.45], [6.147, 5.916, 23.301], [6.103, 6.934, 16.752], [10.704, 1.231, 17.177], [7.299, 4.164, 22.867], [3.337, 5.908, 23.255], [4.776, 9.357, 19.621], [0.58, 4.161, 21.494], [9.964, 2.413, 21.774], [2.472, 7.631, 19.347], [3.302, 0.661, 21.296], [5.827, 4.161, 21.485], [3.338, 2.403, 23.26], [2.001, 9.712, 19.337], [9.965, 5.913, 21.77], [4.581, 6.237, 19.622], [0.895, 2.41, 23.311], [2.109, 1.889, 19.008], [7.373, 2.273, 19.091], [4.465, 2.387, 19.669], [1.894, 4.06, 17.602], [3.651, 0.466, 18.823], [0.546, 5.486, 17.803], [2.996, 4.286, 13.443], [9.165, 7.767, 18.915], [5.828, 7.659, 21.476], [4.71, 5.909, 21.78], [3.304, 7.649, 21.295], [8.586, 2.417, 23.239], [5.444, 7.588, 18.523], [9.838, 1.941, 13.136], [1.24, 2.927, 15.097], [2.047, 7.658, 22.88], [2.045, 4.158, 22.887], [8.555, 4.163, 21.282], [0.754, 7.655, 18.146], [1.334, 8.69, 13.524], [8.554, 0.667, 21.282], [7.296, 0.664, 22.864], [1.804, 5.752, 19.45], [10.965, 0.732, 19.034], [8.586, 9.414, 23.232], [2.065, 2.234, 16.738], [5.637, 0.685, 17.794], [6.72, 5.074, 16.23], [3.302, 4.151, 21.303], [0.896, 9.411, 23.308], [4.712, 9.409, 21.773], [6.773, 4.689, 18.292], [2.047, 0.659, 22.882], [4.487, 6.42, 13.146], [0.583, 7.664, 21.486], [5.706, 2.893, 18.207], [6.147, 9.413, 23.294], [8.587, 5.917, 23.234], [9.577, 5.835, 19.512], [8.557, 7.661, 21.279], [3.562, 7.915, 17.668], [7.301, 8.361, 18.826], [5.825, 0.663, 21.479], [8.569, 3.867, 19.147], [5.771, 1.136, 15.807], [1.387, 5.124, 14.172], [9.72, 9.454, 12.769], [8.198, 0.464, 13.225], [9.063, 7.119, 16.961], [2.559, 3.87, 19.496], [2.514, 9.061, 10.071], [7.196, 10.57, 19.447], [0.414, 6.371, 10.577], [4.906, 9.971, 14.845], [2.059, 8.911, 16.584], [9.27, 7.048, 14.276], [0.28, 8.743, 15.426], [2.68, 10.546, 13.265], [1.528, 2.192, 13.019], [4.712, 7.612, 15.074], [7.573, 0.852, 15.301], [9.434, 2.541, 15.498], [6.522, 3.026, 16.301], [3.209, 6.435, 11.721], [8.982, 3.243, 11.936], [9.971, 2.417, 19.699], [4.113, 2.421, 16.867], [7.216, 2.206, 12.123], [8.184, 4.731, 14.907]]}, "run_times": ["melt and quench of 2 cells with the learned potential PET-MAD, 64 runs (168 atoms): 3,122 to 6,261 s each on 4 vCPUs (AMD EPYC, Intel Xeon).", "r²SCAN relaxation, 127 runs (168 atoms): 114 to 1,164 s each on 16 vCPUs (AMD EPYC, Intel Xeon).", "HSE06 single point, 4 runs (168 atoms): 612 to 856 s each on 16 vCPUs (AMD EPYC, Intel Xeon)."]}